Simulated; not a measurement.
{"formula": "HfNi4Ag", "space_group": "F-43m", "property": "plasma frequency and Fermi velocity", "method": {"name": "r²SCAN", "program": "The DFT code and BoltzTraP2 26.3.1", "known_error": "In our tests on 28 metals, its plasma frequencies missed the measured ones by 13% in the median and were mostly too high, most of all in the magnets Fe and FeSn, at 1.7 and 2.6 times the measured."}, "notes": ["BoltzTraP2 interpolated the bands from 104 irreducible k-points. The sums over the Fermi surface are at 300 K, without spin–orbit coupling. The plasma frequency is Drude's, unscreened. All electrons are taken to have one mean free path λ, which isn't calculated. Correlations that make electrons heavier are left out."], "structure": {"cell": {"a": 6.754}, "sites": [["Hf", "4a", 0, 0, 0], ["Ni", "16e", 0.6245, 0.6245, 0.6245], ["Ag", "4c", 0.25, 0.25, 0.25]], "relaxed_in": "r²SCAN", "starting_structure": "a calculated one from the Alexandria database"}, "values": {"plasma_frequency_eV": 3.77, "rms_fermi_velocity_1e5_m_per_s": 3.38, "resistivity_times_mean_free_path_1e-16_ohm_m2": 12.0}, "ground_state": {"method": "r²SCAN", "program": "dft", "energy_above_hull_meV_per_atom": 18, "magnetic_order": "none"}, "notes_on_the_results": {"notes": ["On their own k-mesh, these sums have 0.61 states per eV and atom at the Fermi level."]}, "run_times": {"this_property": ["r²SCAN single point with band energies, 3 runs (6 atoms, 8×8×8 k-mesh): from 10 s (bands at 45 k-points) to 31 s (bands at 320 k-points) on 4 vCPUs (AMD EPYC), summing to 56 s.", "BoltzTraP2, band interpolation and Boltzmann transport, 2 runs (6 atoms, 6 bands): 4 s (45 irreducible k-points) and 4 s (104 irreducible k-points) on 4 vCPUs (AMD EPYC).", "Together these used 4.3 vCPU-minutes."]}}